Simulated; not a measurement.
{"what": "One He atom of 25 eV hits bare Mo(110), along the normal, as an ion from a plasma would", "aimed_at": "a point 0.1 Å from the highest Mo atom", "series": "Other records change one of the energy, the projectile, the angle, the aim and the surface.", "method": "Born–Oppenheimer dynamics on r²SCAN forces from plane-wave PAW DFT in VASP, at a cutoff of 400 eV, with the PAW files Mo_sv_GW and He_GW, the Γ point, Gaussian smearing of 0.2 eV and no dipole correction. Our script moved the atoms by velocity Verlet, with a varying time step. The slab was relaxed in r²SCAN, to forces of 0.03 eV/Å, and starts at rest, with no thermal or zero-point motion. The He arrives as a neutral atom with 25 eV far from the surface, and stands for an ion that has been neutralised on its way in. The atoms at the slab's back are on weak springs, with friction and a mass of at least 16 daltons, so that they take up the shock as a deep solid would. Atoms over 5.4 Å to the side of the first contact have a weaker friction, which takes up what would have spread sideways, unless the projectile has touched them or they're off their sites. Spin-polarised states are tried as atoms come loose, but only for H and for those with two or more unpaired electrons when free, and not always for fast ones, which can be taken out from 1 Å beyond a bond's length. If a trial's state is lower, and the atom or group that gains the moment is loose, that gets the difference back as motion, having been pulled back by too high a state. Otherwise the difference is lost. Whatever comes clear of the slab is taken out of the cell, and its energy is corrected for the rest of its way by calculating it and the slab apart. The run ends 60 fs after the last atom had 1 eV or was on its way out, or at a limit of time or steps. It goes on for up to 510 fs after the hardest collision while a halogen, or a projectile heavier than He, is driven in and most of the energy is potential, since it may then rebound. If a bond has changed, an atom other than H is over 2 Å from its place, or the slab has gained or lost an atom, it's then relaxed with its back held, which is a sudden quench.", "surface": "The slab was cut from the bulk crystal, with 5 atomic layers. The lowest 2 are held at the bulk's places. For this impact it was repeated sideways, to 2.17 times the area. The cell is Mo₁₃₀, over 182 Å², and 8.8 Å thick. Here only 26 atoms count as its back, and the rest are free.", "known_errors": "This is one trajectory, and no yield or mean. The first collision changes smoothly with the aim and the energy, but what leaves and what damage stays can change wholly with a shift of a few tenths of an Å, as a real surface's vibrations would bring. The surface is undamaged, where one under a plasma is soon disordered. The electrons stay in their ground state, so an ion's neutralisation energy and any heating of the electrons are left out. The usual cells' sizes and frictions were tested with the learned potential NEP89 and a ZBL repulsion, on 780 impacts of Ar at 25 to 75 eV on 13 surfaces, against cells of about 800 to 1,500 atoms, which for the amorphous ones were wider but no deeper. The projectile's fate was the same in 97%, and the energy that it kept differed by a mean 0.4% of the impact's. Where either cell lost an atom off its top, both lost as many in about 70%. The counts of broken bonds differed by 28% of their mean. In r²SCAN this method passed our check against measured scattering and trapping of noble gases on Pt and W, which doesn't test damage or sputtering. For Xe of 4 to 14 eV on Pt(111), the 89 of 96 trajectories that left at the measured angles lost a mean 47% of their energy, against 53% measured at 800 K (Rettner, Barker and Bethune, Phys. Rev. Lett. 67, 2183 (1991), read off a later replot). Their mean error was 11% of the loss, and 34% of its larger changes, of which 94% had the right sign. That met the mark that we had set beforehand. Of He atoms of 8, 15 and 25 eV on W(100), in a narrower cell of 64 atoms with the c(2×2) reconstruction, 0 of 32, 4 of 32, 9 of 32 weren't reflected, which a thin slab and a short run overstate, against 1%, 6%, 20% measured (van Gorkum and Kornelsen, Radiat. Eff. 52, 25 (1980)). That met the mark that we had set beforehand.", "depths": "Depths count down from the host's top, which is the highest atom of its own elements in the slab at rest, outside any loose molecule, and are negative above that. Bonds are judged by distance.", "first_atoms_near_the_line_of_flight_in_r²SCAN": [{"atom": "Mo", "depth_Å": 0.0, "off_the_line_by_Å": 0.1, "bonded_to": "10 Mo", "its_shortest_bond_Å": 2.64, "Bader_charge_e": -0.06}, {"atom": "Mo", "depth_Å": 2.12, "off_the_line_by_Å": 1.47, "bonded_to": "14 Mo", "its_shortest_bond_Å": 2.64, "Bader_charge_e": 0.06}, {"atom": "Mo", "depth_Å": 2.12, "off_the_line_by_Å": 1.67, "bonded_to": "14 Mo", "its_shortest_bond_Å": 2.64, "Bader_charge_e": 0.06}, {"atom": "Mo", "depth_Å": 4.37, "off_the_line_by_Å": 0.1, "bonded_to": "14 Mo", "its_shortest_bond_Å": 2.72, "Bader_charge_e": 0.02}], "outcome_in_r²SCAN": "The He is reflected, and keeps 21.53 eV (86.1% of its energy). Nothing else leaves within 100 fs. No bond is left broken or new.", "the_trajectory_in_r²SCAN": {"fs": 100, "steps": 64, "the_projectile's_greatest_depth_Å": -0.94, "its_closest_approaches_Å": {"Mo": 0.96}, "what_came_clear": [{"what": "He", "through": "the top", "clear_after_fs": 17, "kinetic_energy_far_away_eV": 21.53, "degrees_from_the_normal": 13, "turned_by_degrees": 167, "cost_of_the_rest_of_its_way_when_taken_out_eV": -0.01}], "greatest_kinetic_energy_of_one_of_the_slab's_atoms_eV": {"Mo": {"in_the_trajectory": 3.53, "from_a_head-on_collision_of_two_free_atoms": 3.84}}, "where_the_energy_is_at_the_end_eV": {"the_motion_of_all_that_left": 21.53, "the_motion_of_all_that_stayed": 1.22, "potential_energy": 2.35, "taken_up_by_friction": 0.02, "lost_by_the_total's_error": -0.13}, "some_steps": {"columns": ["fs", "the projectile's depth, Å", "its kinetic energy, eV", "its nearest atom, Å", "the slab's kinetic energy, eV", "the potential energy, eV"], "rows": [[0.4, -3.42, 24.98, "Mo 3.42", 0.0, 0.02], [2.2, -2.77, 24.92, "Mo 2.77", 0.0, 0.08], [4.1, -2.12, 24.77, "Mo 2.12", 0.0, 0.23], [6.0, -1.47, 22.73, "Mo 1.48", 0.0, 2.21], [8.5, -0.94, 0.29, "Mo 0.96", 1.08, 23.87], [9.6, -1.1, 11.66, "Mo 1.15", 2.77, 10.51], [11.8, -1.74, 20.97, "Mo 1.87", 3.53, 0.62], [13.8, -2.38, 21.36, "Mo 2.57", 3.47, 0.3], [15.9, -3.01, 21.49, "Mo 3.28", 3.38, 0.25], [57.6, null, null, null, 1.47, 2.09], [99.6, null, null, null, 1.22, 2.35]]}}, "the_hardest_collision": {"about": "The step with the greatest force on the projectile, before anything had left. Its potential energy counts from the slab at rest and the projectile far away, and is a single point in each method on r²SCAN's structures. ", "fs": 8.5, "depth_Å": -0.94, "nearest_atom": "Mo", "distance_Å": 0.96, "r²SCAN_force_eV_per_Å": 107.8, "the_projectile's_kinetic_energy_eV": 0.29, "potential_energy_eV": {"r²SCAN": 23.86, "r²SCAN+rVV10": 23.84, "PBEsol": 23.31, "RPBE": 24.1}, "the_methods'_spread": "0.79 eV, which is 3% of the impact's energy"}, "starting_structure": {"about": "36 atoms at and beneath the first contact, relaxed in r²SCAN. All places are in Cartesian Å, with x and y from the aim, and z from the host's top. The line of flight crosses x = y = 0 at z = 0.00.", "cell": [[8.532, -10.725, 0.0], [13.745, 4.022, 0.0], [0.0, 0.0, 22.8]], "atoms": ["Mo -0.09 -0.03 0.00", "Mo 2.28 -1.37 0.00", "Mo 0.38 2.65 0.00", "Mo -0.57 -2.71 0.00", "Mo -2.46 1.31 0.00", "Mo 2.75 1.31 0.00", "Mo -2.94 -1.37 0.00", "Mo 1.80 -4.06 0.00", "Mo -1.99 3.99 0.00", "Mo 5.12 -0.03 0.00", "Mo 3.22 3.99 0.00", "Mo -3.41 -4.06 0.00", "Mo -5.31 -0.03 0.00", "Mo 4.65 -2.72 0.00", "Mo 0.85 5.33 0.00", "Mo 1.33 0.64 -2.12", "Mo -1.52 -0.70 -2.12", "Mo 0.85 -2.04 -2.12", "Mo -1.04 1.98 -2.12", "Mo 3.70 -0.70 -2.12", "Mo 1.80 3.32 -2.12", "Mo -1.99 -3.39 -2.12", "Mo -3.89 0.64 -2.12", "Mo 4.17 1.98 -2.12", "Mo 3.22 -3.39 -2.12", "Mo -0.57 4.66 -2.12", "Mo 0.38 -4.73 -2.12", "Mo -3.41 3.32 -2.12", "Mo -4.36 -2.04 -2.12", "Mo -0.09 -0.03 -4.37", "Mo 2.28 -1.37 -4.37", "Mo 0.38 2.65 -4.37", "Mo -0.57 -2.71 -4.37", "Mo -2.46 1.31 -4.37", "Mo 2.75 1.31 -4.37", "Mo -2.94 -1.37 -4.37"]}, "run_times": ["r²SCAN relaxation in VASP, 2 runs (130 atoms): 4,029 to 4,378 s each on 32 vCPUs (AMD EPYC).", "single points of a free atom or molecule in VASP, in several spin states (r²SCAN) (1 atoms): 33 s on 16 vCPUs (AMD EPYC).", "a leg of a r²SCAN trajectory in VASP (131 atoms): 9,428 s on 32 vCPUs (AMD EPYC).", "single points in VASP (r²SCAN, r²SCAN+rVV10, PBEsol, RPBE), 2 runs (130 to 131 atoms): 2,785 to 2,795 s each on 32 vCPUs (AMD EPYC, Intel Xeon).", "single points of a free atom or molecule in VASP, in several spin states (r²SCAN, r²SCAN+rVV10, PBEsol, RPBE) (1 atoms): 79 s on 16 vCPUs (AMD EPYC).", "r²SCAN single point in VASP, with Bader's charges by critic2 (130 atoms): 1,314 s on 32 vCPUs (AMD EPYC)."]}